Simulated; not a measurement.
{"formula": "La4Ag3In2", "space_group": "C2/m", "property": "orbital make-up of the electronic states", "method": {"name": "r²SCAN, with Löwdin's projections of the states", "program": "our DFT code", "known_error": "In our tests on 61 crystals, our DFT code and VASP agreed within 0.05 eV on a centre and 1 point on a share nine times in ten, but another choice of orbitals often changes a share by 10 to 60% of itself, and typically moves a centre by 0.1 eV, or by 0.3 for an early metal's d and 0.7 for a metal's p."}, "notes": ["Our DFT code projects the states on free atoms' orbitals, made orthogonal by Löwdin's method, and our own script averages over energy, so counts and shares are approximate.", "A shell's centre is the mean energy of the middle 80% of its filled states, over all its element's atoms, and its marks are the means around their 10% and 90% points. Its count includes its share of the bonds, so a formally empty shell has one too.", "Energies are from the Fermi level, and states are counted down to −12 eV, or −17 for La 5d, In 5s and In 5p. A shell may have gaps between its marks, so its centre is a mean and needn't be a level. Weight in a distant band can pull a mark far out, and the centre too.", "Densities of states are of both spins, and are converged to about 5%, except beside narrow peaks and in dips. Those at the Fermi level are averaged over about 0.1 eV, so beside a steep edge they take in its tail.", "The rest of the states lies in shells that aren't named, such as most elements' outer s, or in no orbital, as between the atoms. Most metals' empty p shells aren't projected on, so their neighbours' counts and shares take in part of that weight.", "The d shell of La is wide enough to take in part of the neighbours' states, so its weight in the filled states and at the Fermi level can be too high.", "The f shell of La is empty in the free atom, so its count is mixed in from other states, and its weight in the filled states and at the Fermi level depends much on the projection.", "These states are calculated without spin–orbit coupling, which would split In 5p."], "caution": "The crystal's structure or ground state is in some doubt; see the notes after the results.", "structure": {"cell": {"a": 10.675, "b": 5.149, "c": 9.436, "beta": 106.27}, "sites": [["La", "4i", 0.0669, 0, 0.3556], ["La", "4i", 0.3606, 0, 0.1019], ["Ag", "2a", 0, 0, 0], ["Ag", "4i", 0.3668, 0, 0.4369], ["In", "4i", 0.2661, 0, 0.7265]], "relaxed_in": "r²SCAN", "starting_structure": "a calculated one from the Alexandria database"}, "values": {"filled_shells": {"La 5d": {"electrons_per_atom": 2.2, "centre_eV": -1.78, "lower_mark_eV": -5.2, "upper_mark_eV": -0.2}, "La 4f": {"electrons_per_atom": 0.1, "centre_eV": -1.37, "lower_mark_eV": -5.0, "upper_mark_eV": -0.2}, "Ag 4d": {"electrons_per_atom": 9.7, "centre_eV": -5.1, "lower_mark_eV": -5.7, "upper_mark_eV": -4.6}, "In 5s": {"electrons_per_atom": 1.2, "centre_eV": -5.39, "lower_mark_eV": -6.3, "upper_mark_eV": -3.0}, "In 5p": {"electrons_per_atom": 2.3, "centre_eV": -1.45, "lower_mark_eV": -3.8, "upper_mark_eV": -0.4}}, "states_at_the_fermi_level_per_eV_per_atom": 0.61, "mean_states_per_eV_per_atom_in_ranges_from_the_fermi_level": {"−1.5 to 0 eV": 0.73, "−0.3 to 0 eV": 0.66, "0 to 0.3 eV": 0.72, "0 to 1.5 eV": 1.05}, "shares_at_the_fermi_level_percent": {"La 5d": 69, "In 5p": 11, "La 4f": 6, "Ag 4d": 2, "In 5s": 1, "the rest": 10}, "states_at_the_fermi_level_per_eV_per_atom_of_its_element": {"La 5d": 0.95, "La 4f": 0.083, "Ag 4d": 0.04, "In 5s": 0.034, "In 5p": 0.32}}, "ground_state": {"method": "r²SCAN", "program": "our DFT code", "energy_above_hull_meV_per_atom": 41, "magnetic_order": "ferromagnetic", "kind_of_order_is_decided_in_this_method": false}, "notes_on_the_results": {"notes": ["Within 1.5 eV of the Fermi level the density of states, per eV and atom and averaged over about 0.1 eV, is highest (2.26) at the upper end of that range. Within 1.5 eV of the Fermi level it is lowest (0.55) at −0.55 eV.", "The remaining notes are on the crystal's structure and ground state.", "The magnetic order is undecided, since the lowest states are too close to rank with confidence. DFT often gives a metal weak moments that the real one lacks, so this one's may not be real."]}, "run_times": {"this_property": ["Our DFT code, r²SCAN single point with density of states (9 atoms, 256 k-points, 1,568-point k-mesh for the density of states, spin-polarised): 2.1 min on 16 vCPUs (AMD EPYC)."]}}